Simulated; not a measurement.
{"formula": "Ba3In2MoO9", "space_group": "P-3m1", "property": "lattice thermal conductivity", "of": {"temperature_K": 300}, "method": {"name": "harmonic phonons by finite displacements in r²SCAN", "program": "Our DFT code for the forces and phonopy 4.13 for the interpolation, with our own scripts for the force constants and sums", "known_error": "In our tests of r²SCAN, 11 of 136 crystals with a measured structure had an imaginary mode, and in 7 crystals whose lowest mode was at 20i to 73i cm⁻¹, VASP's lay within 9 cm⁻¹ of it."}, "notes": ["The remaining notes are on the crystal's structure and ground state.", "The gap in r²SCAN is typically 20 to 30% too narrow, by our tests."], "caution": "Some of these results are doubtful; see the notes after them.", "structure": {"cell": {"a": 5.888, "c": 7.204}, "sites": [["Ba", "1a", 0, 0, 0], ["Ba", "2d", "1/3", "2/3", 0.3145], ["In", "2d", "1/3", "2/3", 0.8326], ["Mo", "1b", 0, 0, 0.5], ["O", "3e", 0.5, 0, 0], ["O", "6i", 0.1552, 0.8448, 0.6521]], "relaxed_in": "r²SCAN", "starting_structure": "a calculated one from the Materials Project"}, "values": {"conductivity_W_per_m_K": null}, "ground_state": {"method": "r²SCAN", "program": "our DFT code", "energy_above_hull_meV_per_atom": 8, "magnetic_order": "none"}, "notes_on_the_results": {"notes": ["No conductivity was calculated, since the Boltzmann equation needs every phonon to be real.", "There are imaginary modes at 1 of the 4 wavevectors that were calculated. The lowest calculated mode is 62i cm⁻¹ at A. It has 100% of its kinetic energy on O, and moves the atoms mostly perpendicular to c. O moves furthest. So the crystal would distort at 0 K, unless zero-point motion prevents it. Heat can make such a structure stable, which harmonic phonons can't show.", "The remaining notes are on the crystal's structure and ground state.", "The crystal lies 8 meV per atom above another structure of this formula, one built by analogy with a form of Ba₃In₂WO₉, in space group Immm."]}, "run_times": {"this_property": ["Our DFT code, r²SCAN single point (15 atoms, 144 k-points): 23 s on 4 vCPUs (AMD EPYC).", "Our DFT code, r²SCAN single point, 56 runs: from 8 s (15 atoms, 144 k-points) to 54 s (30 atoms, 72 k-points) on 16 vCPUs (AMD EPYC), summing to 20 min.", "Our DFT code, r²SCAN DFPT permittivity and Born charges with their ground state (15 atoms, 100 k-points, further k-points of its own for the field's response): 16 s on 16 vCPUs (AMD EPYC).", "phonopy, phonon spectrum and thermal properties from given force constants (15 atoms): 4 s on 4 vCPUs (AMD EPYC).", "phonopy, phonon density of states from given force constants (15 atoms): 2 s on 4 vCPUs (AMD EPYC).", "Together these used 5.5 vCPU-hours."]}}